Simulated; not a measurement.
{"formula": "Fe5B2P", "space_group": "I4/mcm", "property": "plasma frequency and Fermi velocity", "method": {"name": "r²SCAN", "program": "The DFT code and BoltzTraP2 26.3.1", "known_error": "In our tests on 28 metals, its plasma frequencies missed the measured ones by 13% in the median and were mostly too high, most of all in the magnets Fe and FeSn, at 1.7 and 2.6 times the measured."}, "notes": ["BoltzTraP2 interpolated the bands from 851 irreducible k-points. The sums over the Fermi surface are at 300 K, without spin–orbit coupling. The plasma frequency is Drude's, unscreened. All electrons are taken to have one mean free path λ, which isn't calculated. Correlations that make electrons heavier are left out.", "These are the figures of the magnetic order that is given, and can change much with that order.", "The remaining notes are on the crystal's structure and ground state.", "r²SCAN can give a metal moments that are too large, or that the real one lacks, and can choose the wrong order."], "values": {"plasma_frequency_eV": 3.63, "rms_fermi_velocity_1e5_m_per_s": 2.85, "resistivity_times_mean_free_path_1e-16_ohm_m2": 13.3, "lowest_plasma_frequency_eV": 3.31, "highest_plasma_frequency_eV": 3.79, "resistivity_times_mean_free_path_along_best_axis_1e-16_ohm_m2": 12.8, "resistivity_times_mean_free_path_along_worst_axis_1e-16_ohm_m2": 14.4, "spin_polarisation_of_current_percent": 35}, "structure": {"cell": {"a": 5.491, "c": 10.279}, "sites": [["Fe", "4c", 0, 0, 0], ["Fe", "16l", 0.1705, 0.6705, 0.1389], ["B", "8h", 0.3837, 0.8837, 0], ["P", "4a", 0, 0, 0.25]], "relaxed_in": "r²SCAN", "starting_structure": "a measured one from the Crystallography Open Database"}, "ground_state": {"method": "r²SCAN", "program": "dft", "energy_above_hull_meV_per_atom": 0, "magnetic_order": "ferromagnetic"}, "notes_on_the_results": {"notes": ["The plasma frequency is 3.79 eV in the ab plane and 3.31 along c, with a root mean square of 3.63.", "The resistivity times λ is 12.8 × 10⁻¹⁶ Ω m² in the ab plane and 14.4 along c, with a harmonic mean of 13.3.", "The mean plasma frequency is 2.99 eV for the majority spin and 2.07 eV for the minority spin, which add in squares. In these sums the two spins have 0.14 and 0.46 states per eV and atom, with root-mean-square velocities of 4.84 and 1.85 × 10⁵ m/s. With one relaxation time, the current's spin polarisation is 35%, in favour of the majority spin."]}, "run_times": {"this_property": ["r²SCAN single point with band energies, 9 runs (16 atoms, 600 k-points, spin-polarised): from 26 s (bands at 50 k-points) to 59 s (bands at 283 k-points) on 16 vCPUs (AMD EPYC), summing to 6.7 min.", "BoltzTraP2, band interpolation and Boltzmann transport, 4 runs (16 atoms, 17 bands): from 7 s (50 irreducible k-points) to 14 s (851 irreducible k-points) on 4 vCPUs (AMD EPYC), summing to 37 s.", "Together these used 1.8 vCPU-hours."]}}